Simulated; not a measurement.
{"formula": "Hf2IrGe", "space_group": "P2_1/m", "property": "optical response and colour of a metal", "method": {"name": "r²SCAN", "program": "dft", "known_error": "In our tests on 21 metals, its reflectance near 633 nm missed the measured one by 4 percentage points in the median, but by 19 to 28 in copper, TiN and AuAl₂, and in an earlier test by 38 in VN."}, "notes": ["The spectrum is that of independent particles, without local fields or spin–orbit coupling. The free electrons' damping isn't calculated, but taken as 0.1 eV. The transitions between bands are smeared by 0.1 eV, and their lifetimes, which would smooth peaks and dips, are left out.", "A reflectance is a flat surface's at normal incidence, and the colour is that of its mirror reflection in daylight. They and ε are means over polarisations. The film is free-standing and has that mean ε, and the sunlight is AM1.5G. The sphere is far smaller than the wavelength, and a value for a range is a mean over photon energy.", "The lowest plasmon is taken as the first energy at which ε₁ rises through zero with an ε₂ under 2, or under 5 if that zero is sharp. The strongest peak of energy loss can lie far higher. Over 8 eV ε₁ often grazes zero, so the plasmon can be many eV wide, and another zero could have counted. Its energy hasn't been tested against measurement."], "structure": {"cell": {"a": 5.373, "b": 3.982, "c": 7.472, "beta": 110.23}, "sites": [["Hf", "2e", 0.1831, 0.25, 0.4125], ["Hf", "2e", 0.7372, 0.25, 0.9391], ["Ir", "2e", 0.1287, 0.25, 0.7887], ["Ge", "2e", 0.6097, 0.25, 0.2934]], "relaxed_in": "r²SCAN", "starting_structure": "a calculated one from the Alexandria database"}, "values": {"unscreened_plasma_energy_of_free_electrons_eV": 3.96, "least_unscreened_plasma_energy_over_polarisations_eV": 3.33, "polarisation_of_plasmon_and_onset": "in the direction in which the crystal conducts best", "lowest_plasmon_eV": 17.97, "interband_onset_eV": null, "reflectance_percent": {"450 nm": 43, "550 nm": 47, "633 nm": 50, "650 nm": 50}, "permittivity_at_633_nm": {"ε1": 3.7, "ε2": 18}, "interband_ε2": {"0.5 eV": 40, "0.75 eV": 27, "1 eV": 24, "1.25 eV": 25, "1.5 eV": 21, "2 eV": 18, "3 eV": 13, "5 eV": 12}, "colour_CIELAB": {"L*": 74, "a*": 1, "b*": 4, "C*": 4}, "sunlight_absorbed_by_an_opaque_piece_percent": 47, "daylight_through_a_10_nm_film_percent": 27, "width_of_hyperbolic_range_eV": 0.0, "absorption_of_a_small_sphere_in_water_um2_per_um3": {"400 to 700 nm": 15, "700 to 1350 nm": 5.6}, "mean_interband_ε2_from_800_to_2500_nm": 26}, "ground_state": {"method": "r²SCAN", "program": "dft", "energy_above_hull_meV_per_atom": 24, "magnetic_order": "none"}, "notes_on_the_results": {"notes": ["The free electrons' plasma energy is 3.96 eV (4.8 at 44° from c, 3.5 along b and 3.3 at 24° from a). The plasmon is given for light polarised in the direction in which the crystal conducts best. That polarisation's ε₁ first rises through zero at 1.93 eV, but with an ε₂ of 14 that is too damped to count as a plasmon. The lowest zero that is sharp, or has little loss, is the plasmon at 17.97 eV.", "For light polarised in the direction in which the crystal conducts best, the ε₂ of the transitions between bands is already over 1 at 0.3 eV, the lowest energy that is looked at, so no onset is given. A clear window, in which it stays under 1 just above the plasmon, is looked for only where the plasmon lies under 5 eV.", "At 633 nm, depending on the polarisation, the reflectance runs from 46 to 52%, a contrast of 6 points.", "The absorption of a small sphere of it in water has no strong, clear peak between 0.5 and 5 eV, but rises to 38 μm² per μm³ by 5 eV. The sphere's plasmon needs ε₁ near −3.5 and a small ε₂.", "From 0.78 eV to 1.93 eV, ε₁ is negative for one polarisation and positive for another, and that is the widest of several such stretches. But to count as hyperbolic it has to be larger in size than ε₂ in both, and no such range is 0.05 eV wide. Within that stretch it comes nearest at 1.28 eV, where ε is −8.9 + 23i at 34° from c and 9.5 + 23i along b.", "The remaining notes are on the crystal's structure and ground state.", "The crystal lies 24 meV per atom above another structure of this formula, one from our own calculations in space group Pmmn."]}, "run_times": {"this_property": ["r²SCAN single point with independent-particle optics (8 atoms, 378 k-points, 189-point k-mesh for the optics, 160 bands, k·p interpolation between the k-points): 2.8 min on 4 vCPUs (AMD EPYC)."]}}